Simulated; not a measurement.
{"series": "Substitutional Cu at the 30° Shockley partial in diamond-cubic elements", "what_changes": "the host", "about": "These values are gathered from the members' own records, and the series may have further members that aren't given here. A pair of members is compared in the methods that have both. The methods disagree on it if two put it in opposite orders, each by more than any stated margin, and it's otherwise too close to tell if one is within that margin. Signs are counted likewise. A percentage is null where the mean size is within the margin. Agreement between methods doesn't show that they're right.", "quantities": [{"quantity": "the binding energy at the best place found, with the Fermi level at mid-gap unless a note says otherwise, in eV (positive for attraction)", "methods_and_checks": ["Plane-wave PAW DFT, on periodic arrays of dislocations 1 to 4 nm apart. r²SCAN relaxed the structures, and the other methods are single points. This kind of calculation missed its small check against measurements. In Si, r²SCAN binds neutral O 44% and neutral B 90% more strongly than measured, and neutral Au 53% more weakly, though measurements average over sites. A weaker check of sites, mostly against images of nitride alloys, passed with 9 of 10: in eight cases in GaN, AlN and diamond (four from one experiment) r²SCAN puts the solute on the observed side of the core, as its size alone would, and in GaN it picks the dislocation that gathers more Al, but not the one that gathers more Mg. Binding energies in other hosts, and the charge levels, are unchecked."], "members": [{"member": "Si", "note": "Its charge is −1 at the core and −1 in the perfect crystal.", "r²SCAN": 1.32, "HSE06": 1.47, "dielectric-dependent r²SCAN hybrid": 1.4}, {"member": "Ge", "note": "Its charge is −1 at the core and −2 in the perfect crystal. Its record lists doubts.", "r²SCAN": 1.07, "HSE06": 1.18, "dielectric-dependent r²SCAN hybrid": 1.1}], "agreement": {"margin": 0.03, "all methods": {"on_each_member's_sign": {"agree": 2, "disagree": 0}, "on_each_pair's_order": {"agree": 1, "disagree": 0}}, "HSE06 against r²SCAN": {"on_each_member's_sign": {"agree": 2, "disagree": 0}, "on_each_pair's_order": {"agree": 1, "disagree": 0}, "mean_difference": 0.13, "mean_absolute_difference_as_percent_of_the_mean_size": 10.9, "mean_absolute_difference_in_changes_between_members_as_percent_of_their_mean_size": 16.0}, "dielectric-dependent r²SCAN hybrid against r²SCAN": {"on_each_member's_sign": {"agree": 2, "disagree": 0}, "on_each_pair's_order": {"agree": 1, "disagree": 0}, "mean_difference": 0.055, "mean_absolute_difference_as_percent_of_the_mean_size": 4.6, "mean_absolute_difference_in_changes_between_members_as_percent_of_their_mean_size": 20.0}}}]}